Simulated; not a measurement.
{"formula": "BaMn2As2", "space_group": "I4/mmm", "property": "orbital make-up of the electronic states", "method": {"name": "r²SCAN, with Löwdin's projections of the states", "program": "our DFT code", "known_error": "In our tests on 61 crystals, our DFT code and VASP agreed within 0.05 eV on a centre and 1 point on a share nine times in ten, but another choice of orbitals often changes a share by 10 to 60% of itself, and typically moves a centre by 0.1 eV, or by 0.3 for an early metal's d and 0.7 for a metal's p."}, "notes": ["Our DFT code projects the states on free atoms' orbitals, made orthogonal by Löwdin's method, and our own script averages over energy, so counts and shares are approximate.", "A shell's centre is the mean energy of the middle 80% of its filled states, over all its element's atoms, and its marks are the means around their 10% and 90% points. Its count includes its share of the bonds, so a formally empty shell has one too.", "Energies are from the valence-band top, and states are counted down to −12 eV, or −17 for Ba 5p, As 4s and As 4p. A shell may have gaps between its marks, so its centre is a mean and needn't be a level. Weight in a distant band can pull a mark far out, and the centre too.", "The shares of the highest filled and the lowest empty state are means over any states that are degenerate with them. Those within 0.3 eV can differ, since a flatter band nearby can outweigh that state.", "The rest of the states lies in shells that aren't named, such as most elements' outer s, or in no orbital, as between the atoms. Most metals' empty p shells aren't projected on, so their neighbours' counts and shares take in part of that weight.", "The empty d shell of Ba is projected on for the shares, and not for the counts.", "The d shell of Ba is wide enough to take in part of the neighbours' states, so its weight in the filled states can be too high.", "These states are calculated without spin–orbit coupling, which would split Ba 5p.", "The remaining notes are on the crystal's structure and ground state.", "r²SCAN can choose the wrong magnetic order, or give one to a crystal that really has none."], "caution": "The crystal's structure or ground state is in some doubt; see the notes after the results.", "structure": {"cell": {"a": 4.162, "c": 13.491}, "sites": [["Ba", "2a", 0, 0, 0], ["Mn", "4d", 0, 0.5, 0.25], ["As", "4e", 0, 0, 0.3593]], "relaxed_in": "r²SCAN", "starting_structure": "a calculated one from the Materials Project"}, "values": {"filled_shells": {"Ba 5p": {"electrons_per_atom": 6.0, "centre_eV": -13.95, "lower_mark_eV": -14.2, "upper_mark_eV": -13.4}, "Mn 3d": {"electrons_per_atom": 5.5, "centre_eV": -3.08, "lower_mark_eV": -4.3, "upper_mark_eV": -1.1}, "As 4s": {"electrons_per_atom": 1.7, "centre_eV": -10.81, "lower_mark_eV": -11.4, "upper_mark_eV": -7.7}, "As 4p": {"electrons_per_atom": 4.6, "centre_eV": -2.71, "lower_mark_eV": -4.6, "upper_mark_eV": -0.8}}, "shares_within_0.3_eV_of_the_valence_band_top_percent": {"As 4p": 49, "Mn 3d": 43, "Ba 5d": 5, "the rest": 3}, "shares_within_0.3_eV_of_the_conduction_band_bottom_percent": {"Mn 3d": 46, "Ba 5d": 38, "As 4p": 3, "the rest": 13}, "shares_of_the_highest_filled_state_percent": {"Mn 3d": 56, "As 4p": 42, "the rest": 2}, "shares_of_the_lowest_empty_state_percent": {"Ba 5d": 57, "Mn 3d": 30, "As 4p": 1, "As 4s": 1, "the rest": 12}}, "ground_state": {"method": "r²SCAN", "program": "our DFT code", "energy_above_hull_meV_per_atom": 0, "magnetic_order": "antiferromagnetic"}, "notes_on_the_results": {"notes": ["The highest energy at which Ba 5p holds most of the states is −13.63 eV, and the next band begins 1.70 eV above that.", "The remaining notes are on the crystal's structure and ground state.", "Without a U, the gap in r²SCAN of a compound with moments on an open d shell can be several times too narrow."]}, "run_times": {"this_property": ["Our DFT code, r²SCAN single point with density of states, 2 runs (5 atoms, 8×8×8 k-mesh, 14×14×14 k-mesh for the density of states, spin-polarised): 22 to 28 s each on 16 vCPUs (AMD EPYC).", "Of these, the runs added for the analysis of the shells (methods run: r²SCAN) used 5.9 vCPU-minutes.", "Of these, the runs added for the analysis of the band edges (methods run: r²SCAN) used 7.5 vCPU-minutes.", "A calculation may also rest on runs that weren't added for it."]}}